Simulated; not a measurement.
{"formula": "C10H12Cl2CuO6", "space_group": "C2/c", "property": "altermagnetism and spin splitting", "method": {"name": "r²SCAN+rVV10", "program": "dft", "known_error": "Its classing of a given order agreed with a second analysis for all 137 antiferromagnets in our tests, so it is as sure as the calculated order and structure."}, "notes": ["The remaining notes are on the crystal's structure and ground state.", "r²SCAN binds monovalent Cu in oxides too weakly against divalent Cu and the metal, by about 0.1 eV for each Cu atom in our test against measurement. So it makes Cu₂O unstable against CuO and Cu, though the real one is stable. r²SCAN binds monovalent Cu in halides too weakly against divalent Cu and the metal, by 0.3 to 0.5 eV for each Cu atom in our tests against measurement. So it makes the real CuCl, CuBr and CuI unstable, and halides with less Cu too stable.", "Without a U, the gap in r²SCAN+rVV10 of a compound with moments on an open d shell can be several times too narrow.", "r²SCAN+rVV10 can choose the wrong magnetic order, or give one to a crystal that really has none."], "structure": {"cell": {"a": 17.075, "b": 7.626, "c": 9.987, "beta": 108.81}, "sites": [["Cu", "4e", 0, 0.057, 0.25], ["H", "8f", 0.098, 0.0835, 0.0753], ["H", "8f", 0.129, 0.2166, 0.6567], ["H", "8f", 0.1948, 0.113, 0.8109], ["H", "8f", 0.2026, 0.0772, 0.5094], ["H", "8f", 0.2258, 0.3072, 0.3506], ["H", "8f", 0.2672, 0.0392, 0.1576], ["C", "8f", 0.0303, 0.2861, 0.8244], ["C", "8f", 0.0305, 0.3972, 0.3246], ["C", "8f", 0.0603, 0.4439, 0.8913], ["C", "8f", 0.1668, 0.0998, 0.6964], ["C", "8f", 0.2316, 0.0814, 0.6241], ["O", "8f", 0.0502, 0.1358, 0.8794], ["O", "8f", 0.05, 0.2483, 0.3799], ["O", "8f", 0.115, 0.0524, 0.1752], ["Cl", "8f", 0.1307, 0.4424, 0.0589]], "relaxed_in": "r²SCAN+rVV10", "starting_structure": "a measured one from the Crystallography Open Database"}, "values": {"is_altermagnet": false, "largest_spin_moment_within_a_sphere_μB": 0.73}, "ground_state": {"method": "r²SCAN+rVV10", "program": "dft", "energy_above_hull_meV_per_atom": 262, "magnetic_order": "antiferromagnetic"}, "notes_on_the_results": {"notes": ["In the calculated order, spins are parallel out to 5.07 Å, and opposed in all of the Cu–Cu pairs at 7.63 Å and in all at 8.40 Å. The real crystal's pattern can be another.", "It isn't an altermagnet, since a translation takes one spin's atoms to the other's, which makes the two spins' bands the same at every k-point. None of the orders that were searched is one.", "The remaining notes are on the crystal's structure and ground state.", "Its volume ends 8% smaller than in the measured structure from which it began. The calculation leaves out thermal and zero-point expansion."]}}